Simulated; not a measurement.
{"film": "amorphous In–Ga–Zn oxide (In:Ga:Zn = 2:1:3)", "defect": "an oxygen vacancy", "series": "Oxygen vacancies in amorphous In–Ga–Zn oxide (In:Ga:Zn = 2:1:3), from site to site", "method": "Plane-wave PAW DFT in our DFT code, at the one k-point (¼, ¼, ¼) and at the film's own fixed lattice. r²SCAN found the structures, with the middle of a smooth cutoff at 330 eV in the searches and then at 540 eV. HSE06, DD-PBE0 and HISS are single points at those structures, at 510 eV. DD-PBE0 has 1/ε∞ = 0.26 of exact exchange, by the film's calculated ε∞, and HISS is a double range-separated hybrid. An even number of electrons was relaxed without spin, and then tested for a lower magnetic state in r²SCAN, but in the hybrids only at saddles with a narrow gap. \"HSE06, relaxed\" is no single point, but has each structure converged again in HSE06. At each charge DFT relaxed starting structures about the site, and for a full shell that stayed there a learned potential proposed more. The lowest form at the site was taken, which needn't be the lowest in the cell. Where hops were searched, it then settled, step by step, into any lower minimum that it reaches with its electrons kept, either over less than 0.2 eV or, if that minimum is no hop away, by a way no higher than its lowest hop. Values are for the settled form unless they say otherwise. A vacancy lies at that O site of the perfect film which is left over when all O are matched to those by the least movement, so it can move while trapped electrons stay on some of the same metals. An ionised one often settles at another site, and its main level then includes that move. Annealing, which wasn't done, would let an ionised one find lower sites and the glass close up further about it, and so raise its levels. A formation energy has the Fermi level at the conduction edge, counts O from ½O₂ and H from ½H₂ at rest, and has Kumagai and Oba's correction for a charge's images. A level (q/q′) is the Fermi level at which those charges tie. Levels are counted from the same method's conduction edge in the perfect cell, with its atoms at rest, so a negative one is in the gap and a positive one in the band. That edge is at Γ, from a 2×2×2 mesh. Electrons that spread over more than a quarter of the atoms are the band's, and give no value. Atoms' shares and charges, lengths and harmonic wavenumbers are r²SCAN's. A free energy adds the ideal gas and three modes for each atom that comes or goes, and no other change in the film's vibrations or edges. To see whether the glass itself had relaxed, each full shell's form was undone, with any missing O put back in the best of up to 25 holes. A form one hop away wasn't, and may include such a gain. It's the end of one of the lowest few hops, and others may end lower. In, Ga and Zn count as bonded to O within 2.65, 2.35 and 2.5 Å, and to H within 2.45, 2.2 and 2.25. A bond to O is broken or made if it passes that by 0.15 Å on both sides. Coordinates are in Å from the O, the vacant site, the H or the middle of two H.", "film's_making": "The film is modelled by 7 cubic, periodic and stoichiometric cells of 162 atoms, with no surface and no hydrogen of their own. A learned potential cooled each from a melt, at 10 K/ps from 1,900 to 700 K, at no pressure. 3 more of this film's cells were dropped for beginning to crystallise. r²SCAN relaxed the cells to zero pressure, though a cube keeps a shear stress of about 1 GPa, and aged them: it put a vacancy (neutral, and +2) or a proton at each O, or a hydride beside each metal atom, relaxed, undid that and relaxed again, and kept any form that was over 0.04 eV lower with no O–O or metal–metal bond. A wider search can still find lower ones. A sputtered or ALD film isn't made so, and its structure may differ.", "known_errors": "At 34 sites r²SCAN's search was repeated with twice the effort and another seed. Of their 60 forms, 49 kept their energy within 0.05 eV. Seven came out lower, by up to 0.4 eV (about 30% of r²SCAN's gap), and four higher, by up to 0.75. Forms in five compositions were relaxed again in cells eight times as large, in r²SCAN at the lower cutoff and with no new search. Some bare vacancies then gave their electrons to the band, and fell by 0.4 to 1.5 eV (30% of r²SCAN's gap or more), so the small cell can hold forms that a film wouldn't. They were all three neutral ones whose filled level lay within 0.3 eV of the conduction edge, three of 13 from there to 0.7, and seven of nine at +1 within 0.6, but none of 13 deeper forms. With electrons kept at the defect, 39 levels moved by 0.05 eV (root mean square; 4% of that gap), and 81 formation energies by 0.06, but 20 others, in which more than five atoms move over 0.5 Å, by 0.18 (15%). At the same structures, 16 r²SCAN levels differed in VASP by 0.04 eV, and 40 formation energies by 0.07 (root mean squares; 3 and 5% of the gap). From each method's conduction edge, 29 levels lay on average 0.57 eV higher in r²SCAN than in the RPA with G₀W₀'s edge, and 0.40 higher in HSE06 (19 and 14% of G₀W₀'s gap). DD-PBE0's and HISS's differed from the RPA's by 2 and 5% of it (root mean squares), though their gaps are 17% wider. Where the ionised vacancy barely stays at its site, how far it settles depends on the search. ", "lab_check": "We found no measured thermodynamic level or formation energy of this defect in an amorphous film, so those and their trends with composition are unchecked. In crystalline ZnO, each method makes the vacancy deep, with no stable +1 charge, as is observed. Its filled level's depth there was 32% (1.0 eV) less than its absorption peak's energy in HSE06, which misses our bar of 0.8 eV, and 9 to 11% less in DD-PBE0 and HISS. With no bar set, 53 neutral vacancies' filled levels in amorphous InGaZnO₄ were compared with the mean optical depths of states in two sorts of transistor, which were put down to vacancies only by comparison with DFT. On average HSE06's were 17 and 31% too shallow, DD-PBE0's 36 and 13% too deep, and HISS's within 15%. HSE06's gap of amorphous InGaZnO₄ is 21% under measured ones, and DD-PBE0's and HISS's are 8 to 9% over.", "cell": {"atoms": "In24 Ga12 Zn36 O90", "side_Å": 12.56, "film's_density_g/cm³": 6.06}, "site": "cell 1, site 117 (In2Zn), an O that was chosen at random, apart from its cell's others", "that_O_in_the_perfect_film": {"its_metals_(and_how_many_O_each_has)": "Zn at 1.89 Å (4 O), In at 2.05 Å (6 O), In at 2.12 Å (6 O)", "Bader_charge_e": -1.28, "electron's_potential_energy_over_the_mean_at_O_eV": 0.83, "atoms_within_3.5_Å_xyz": "O 0.00 0.00 0.00; Zn 1.73 0.41 0.64; In 0.51 -1.27 -1.53; In -1.25 0.03 1.71; O -1.29 2.16 1.31; O 0.57 0.59 -2.76; O -2.89 0.15 0.15; O 2.65 -0.63 -1.01; O 1.82 2.33 0.14; O 0.84 -2.95 -0.13; O -1.54 -2.00 1.88; O 0.34 0.24 3.15; In 0.92 2.55 -1.79; O -1.65 -1.50 -2.52; Zn -2.98 -1.35 -1.05; O 3.00 -0.65 1.58; Zn 0.39 3.26 1.13; In -2.73 2.11 -0.56"}, "cell's_gap_eV": {"r²SCAN": 0.93, "HSE06": 2.02, "DD-PBE0": 2.81, "HISS": 2.91, "HSE06, relaxed": 2.08}, "calculated_static_permittivity_in_the_correction": 14.4, "charges": [{"charge": "+2", "starting_structures": "28, of which 1 went to another place or bonding", "film's_change": {"furthest_move": "O by 0.67 Å", "move_over_0.5_Å": "1 O", "bonds_broken": "1 In–O", "bonds_made": "1 Zn–O"}, "atoms_within_3.5_Å_xyz": "Zn 1.79 0.54 0.96; In 0.57 -1.35 -1.63; In -1.38 0.15 1.89; O 0.50 0.57 -2.55; O 0.60 0.43 2.59; O 0.73 -2.62 0.03; O 2.53 -0.55 -0.88; O -2.74 0.15 0.14; O -1.28 2.17 1.23; O 1.74 2.28 0.15; O -1.50 -1.89 1.93; O -1.60 -1.51 -2.45; In 0.92 2.66 -1.79; Zn -3.00 -1.37 -1.03", "formation_energy_eV": {"r²SCAN": 2.69, "HSE06": 2.83, "DD-PBE0": 3.54, "HISS": 3.93, "HSE06, relaxed": 2.89}, "of_which_the_images'_correction_in_r²SCAN_eV": 0.44, "a_lower_form_one_hop_away": {"hop": "the vacancy moves", "barrier_in_r²SCAN_eV": 0.54, "formation_energy_eV": {"r²SCAN": 2.22, "HSE06": 2.39, "DD-PBE0": 3.1, "HISS": 3.58, "HSE06, relaxed": 2.44}}}, {"charge": "+1", "starting_structures": "5, of which 5 gave electrons to the conduction band", "no_form": "r²SCAN found none here, and the hybrids weren't tried."}, {"charge": "0", "starting_structures": "28, of which 11 gave electrons to the conduction band", "trapped_electrons": {"of_the_highest_filled_level": "Zn with 3 O has 16% (and gains 0.41 e), In with 5 O has 15% (and gains 0.50 e), In with 5 O has 5% (and gains 0.19 e)", "closest_of_those_metals": "Zn–In at 2.71 Å, against 3.01 in the perfect film"}, "film's_change": {"furthest_move": "O by 0.48 Å", "bonds_broken": "1 In–O", "bonds_made": "1 In–O and 1 Ga–O"}, "atoms_within_3.5_Å_xyz": "Zn 1.55 0.29 0.59; In 0.45 -1.22 -1.38; In -1.20 0.04 1.72; O -1.25 2.13 1.24; O -2.77 0.11 0.12; O 0.52 0.64 -2.69; O 1.76 2.22 0.14; O 2.66 -0.63 -0.98; O -1.47 -1.99 1.84; O 0.85 -3.02 -0.12; O 0.34 0.26 3.19; In 0.95 2.62 -1.82; O -1.69 -1.50 -2.51; O 2.91 -0.65 1.60; Zn -3.02 -1.41 -1.03; Zn 0.42 3.27 1.12", "trapped_electrons'_Kohn–Sham_level_eV": {"r²SCAN": -0.18, "HSE06": -0.62, "DD-PBE0": -1.31, "HISS": -1.0, "HSE06, relaxed": -0.75}, "formation_energy_eV": {"r²SCAN": 3.36, "HSE06": 3.17, "DD-PBE0": 3.23, "HISS": 3.72, "HSE06, relaxed": 3.16}}], "level_(+2/0)_from_the_conduction_edge_eV": {"r²SCAN": 0.34, "HSE06": 0.17, "DD-PBE0": -0.16, "HISS": -0.11, "HSE06, relaxed": 0.14}, "that_level_with_the_lower_forms_one_hop_away_eV": {"r²SCAN": 0.57, "HSE06": 0.39, "DD-PBE0": 0.06, "HISS": 0.07, "HSE06, relaxed": 0.36}, "stable_charge_at_the_conduction_edge,_before_any_hop": {"r²SCAN": "+2", "HSE06": "+2", "DD-PBE0": "0", "HISS": "0", "HSE06, relaxed": "+2"}, "those_methods_agree_on_it": false, "notes": ["At charge 0, in r²SCAN, the highest filled level lies over the conduction edge or within 0.3 eV of it, so in a larger cell the band may take its electrons.", "At charge 0, r²SCAN's search found a way under 0.2 eV high on which it gives electrons to the conduction band.", "In DD-PBE0 and HISS, the other charge is the stable one after that hop."], "note_on_the_runs": "A run of rough relaxations has up to four, with the time of all and the steps of the longest.", "run_times": ["rough r²SCAN relaxations of a search, in our DFT code, 18 runs (161 to 162 atoms): 30 to 334 s each on 8 vCPUs (AMD EPYC).", "relaxations with a learned potential, and not DFT, 2 runs (161 atoms): 6 s each on one shared H100.", "r²SCAN relaxation and single point, in our DFT code, 3 runs (161 to 162 atoms): 172 to 554 s each on 8 vCPUs (AMD EPYC, Intel Xeon).", "single points in HSE06, DD-PBE0, HISS, with the search for lower states, in our DFT code, 2 runs (161 atoms): 40 to 41 s each on one H100.", "HSE06 relaxation and single point, in our DFT code, 2 runs (161 atoms): 23 s each on one H100.", "rough r²SCAN relaxations of a search, in our DFT code, 5 runs (161 atoms): 142 to 224 s each on 4 vCPUs (AMD EPYC).", "the molecule O₂ in each method, in our DFT code (2 atoms): 46 s on one H200.", "r²SCAN force constants by finite differences, in our DFT code (162 atoms): 144 s on 8 vCPUs (AMD EPYC).", "rough r²SCAN relaxations of a search, in our DFT code (162 atoms): 9 s on one H200.", "r²SCAN relaxation and single point, in our DFT code (162 atoms): 15 s on one H200.", "single points in HSE06, DD-PBE0, HISS, with the search for lower states, in our DFT code (162 atoms): 49 s on one H200.", "HSE06 relaxation and single point, in our DFT code (162 atoms): 23 s on one H200.", "single points in r²SCAN, HSE06, DD-PBE0, HISS, with the search for lower states, in our DFT code (162 atoms): 124 s on one H200.", "single points in HSE06, with the search for lower states, in our DFT code (162 atoms): 36 s on one H200."]}